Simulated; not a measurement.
{"material": "amorphous SiO₂/largely crystalline HfO₂ with an oxide layer of 75% Te and 25% Ga", "family": "dipole layers between amorphous silica and largely crystalline hafnia", "design": {"dopant": "Ga", "codopant": "Te", "share": 75}, "added_cations_1e14_per_cm2": {"Ga": 1.81, "Te": 5.44}, "method": "Learned potentials made this structure. NEP89 quenched the two films, and PET-MAD relaxed them, and then, with every mass set to 25 u, melted the middle of the stack at 5000 K, held it at 3200 K for 4.5 ps, cooled it to 1400 K in 9 ps and then to 100 K, and relaxed it. r²SCAN at 500 eV (PAW, Γ point, dipole correction) then relaxed it for up to 12 steps, towards 0.12 eV/Å. Atoms tagged 0 stayed where the potentials put them, and those tagged 2 moved as one body. The undoped stacks' and crystalline oxides' values were calculated beforehand in the DFT code, with the same PAW files. A threshold shift is the vacuum step of a blank, which is the same stack with a layer of HfO₂, less this stack's.", "check_against_measurements": "This method missed its check: for six elements, differences between mean shifts were 0.32 V off, where 0.25 was allowed and predicting no change gives 0.44. That supports a large change's direction, and not its size. The other quantities are unchecked. No measured shift was compared for Ga. No measured shift was compared for Te.", "limits": "There is no silicon channel, gate metal or fixed charge, and the layer was put at the interface by hand. The potentials have no explicit long-range electrostatics. PET-MAD's energies favour large dipoles more than r²SCAN's do, so it probably exaggerates differences between layers. The slab's free faces can set its gap. The melt's height is fixed by an assumed volume for each oxide, which the added thickness mostly repeats.", "note": "This is one small glass. Its step scatters from glass to glass by 0.6 to 1.2 V, depending on the layer, so only the mean of many is a prediction. A state's shares are as the DFT code divides it among the atoms, and another division would give other shares.", "zero_of_the_shifts": "The blank only adds HfO₂ to HfO₂, which should shift nothing, yet its vacuum step lies 0.26 ± 0.05 V from that of the stack with no layer, for an unknown cause. So the zero of these shifts is unsure by about that much, and those from the blank were mostly more negative than the measured ones.", "threshold_shift_of_all_cells_V": {"mean": -0.64, "standard_error": 0.068, "cells": 127, "mean_from_the_stack_with_no_layer": -0.374}, "r2SCAN": {"vacuum_step_hafnia_less_silica_eV": -1.813, "slab_gap_eV": 3.821, "highest_filled_state_shares": {"O": 0.94, "Si": 0.04, "Hf": 0.0, "Ga": 0.0, "Te": 0.01}, "lowest_empty_state_shares": {"O": 0.46, "Si": 0.02, "Hf": 0.04, "Ga": 0.01, "Te": 0.47}, "threshold_shift_V": 0.196, "largest_force_left_eV_per_angstrom": 0.376, "dopants": {"Ga": {"effective_coordination_number": 4.4, "oxygen_bond_angstrom": 1.881, "share_of_its_oxygens_on_Si": 0.67, "share_of_its_oxygens_on_Hf": 0.11}, "Te": {"effective_coordination_number": 3.17, "oxygen_bond_angstrom": 1.92, "share_of_its_oxygens_on_Si": 0.32, "share_of_its_oxygens_on_Hf": 0.53}}, "Si_O_Si_bridges": 42, "oxygens_on_one_Si": 12, "O_O_bonds": 0}, "structure_from_the_learned_potentials": {"cell_angstrom": [10.5, 10.5, 30.0], "elements": "O O O O Si O Si O O O O O Si O O Si Si Si O Si Si O O O Si O Si O O Si O O O Si O O O O O Si Si O O Si O O O O O Si Si O O O O O O Si Si O Si O O O Si Si O O Si O O Si O O Hf Hf O O O O O O O O O Hf Hf O Hf O Hf Hf Hf Hf O O Hf O Hf O O O O O O O O Hf Hf O Hf Hf Hf O O O Hf O O O O O O Hf O Hf O O O O O O Hf Hf O O O Hf O O O O Hf Hf O O O O O O O Ga Te Te Te O Te O O O O Te O Te O Ga O", "tags": "10110000110111101011100100001110110111110001000101110100000011100101001011211212112221121211122221221211121222221122222121121111121221211112221211111111111111111111111", "positions_angstrom": [[4.621, 6.176, 10.758], [8.443, 6.073, 8.026], [9.11, 6.02, 12.943], [6.858, 3.123, 16.449], [9.724, 2.888, 8.507], [2.887, 0.908, 8.212], [4.263, 3.494, 7.179], [10.034, 6.24, 6.016], [0.202, 9.824, 10.319], [3.362, 0.578, 13.342], [4.219, 4.968, 6.513], [10.328, 6.604, 10.342], [3.197, 1.925, 9.452], [4.324, 6.226, 13.44], [9.718, 3.131, 14.078], [7.697, 0.242, 6.037], [2.768, 1.432, 12.103], [8.454, 5.959, 6.393], [1.824, 2.576, 10.006], [8.675, 2.376, 13.071], [1.784, 3.756, 11.118], [3.634, 6.554, 8.374], [2.22, 6.694, 6.21], [1.225, 0.974, 11.842], [1.938, 1.7, 7.125], [7.77, 4.581, 5.802], [6.352, 8.117, 6.296], [4.83, 7.526, 6.152], [8.009, 5.566, 10.458], [9.366, 7.726, 13.156], [6.592, 5.901, 12.558], [3.028, 2.708, 6.423], [8.905, 8.63, 8.962], [9.243, 5.746, 9.426], [8.655, 2.882, 7.32], [9.629, 1.785, 9.752], [3.208, 4.83, 15.231], [0.294, 3.844, 11.701], [2.358, 5.008, 10.257], [10.359, 0.857, 10.927], [7.491, 9.409, 8.68], [9.236, 10.458, 5.593], [0.541, 7.594, 8.111], [5.225, 6.667, 12.157], [6.641, 9.567, 5.564], [3.904, 3.24, 8.772], [10.012, 4.357, 9.142], [6.862, 9.777, 10.135], [6.643, 8.289, 7.879], [3.236, 6.32, 9.934], [7.937, 5.218, 12.011], [5.301, 3.706, 14.066], [7.672, 0.173, 7.671], [0.238, 8.1, 12.4], [0.144, 10.117, 7.878], [0.609, 8.67, 5.71], [5.844, 3.1, 7.008], [0.024, 8.908, 8.959], [0.727, 7.261, 6.51], [7.322, 1.73, 5.485], [0.978, 6.95, 11.494], [2.767, 3.087, 12.28], [2.276, 7.481, 10.628], [1.306, 0.767, 5.953], [0.179, 10.134, 6.248], [4.687, 5.078, 14.556], [0.671, 2.4, 7.926], [8.017, 3.637, 12.222], [3.73, 6.478, 6.777], [7.495, 7.1, 5.75], [3.764, 1.174, 10.779], [7.357, 3.101, 6.391], [10.059, 5.505, 20.908], [2.371, 6.287, 17.26], [7.282, 7.135, 24.087], [3.06, 0.464, 15.292], [4.466, 3.765, 18.9], [8.43, 1.886, 24.515], [4.807, 1.888, 20.834], [8.756, 3.637, 22.702], [7.769, 7.447, 19.554], [2.082, 5.478, 20.472], [3.179, 5.382, 24.513], [0.782, 3.633, 22.509], [0.743, 8.885, 24.468], [3.31, 5.505, 18.904], [6.047, 9.741, 16.146], [8.431, 8.884, 24.515], [5.916, 0.126, 20.11], [6.03, 3.638, 22.502], [3.191, 2.063, 19.186], [8.898, 5.564, 19.112], [6.02, 6.985, 20.354], [7.282, 3.636, 24.089], [3.185, 8.889, 24.512], [5.989, 8.887, 24.456], [4.621, 8.888, 22.982], [3.975, 9.297, 16.434], [9.873, 8.886, 22.993], [3.184, 1.886, 24.511], [3.816, 0.154, 19.224], [3.501, 3.636, 22.694], [7.471, 1.664, 13.886], [6.632, 2.079, 19.117], [7.213, 5.055, 20.119], [3.506, 7.136, 22.702], [7.563, 0.484, 16.737], [4.621, 1.888, 22.982], [7.285, 0.134, 24.088], [0.74, 1.887, 24.47], [9.873, 1.887, 22.994], [2.035, 3.634, 24.092], [0.923, 7.233, 20.421], [8.11, 5.515, 17.256], [8.754, 7.139, 22.697], [5.985, 5.386, 24.459], [2.035, 7.136, 24.093], [6.032, 7.134, 22.5], [0.784, 7.138, 22.508], [6.4, 9.337, 14.248], [3.505, 0.138, 22.695], [4.762, 5.39, 20.848], [5.589, 5.794, 15.749], [2.039, 0.135, 24.094], [10.285, 1.352, 16.684], [9.012, 8.934, 19.166], [5.873, 9.586, 18.318], [10.229, 7.064, 18.822], [10.163, 8.824, 20.79], [0.737, 5.39, 24.46], [1.729, 2.06, 20.443], [8.427, 5.388, 24.512], [4.618, 5.385, 22.984], [0.853, 3.843, 20.275], [5.989, 1.888, 24.456], [5.136, 8.805, 20.761], [7.871, 10.335, 19.936], [5.844, 3.64, 20.348], [4.864, 6.918, 18.691], [8.758, 0.136, 22.702], [0.783, 0.135, 22.513], [6.032, 0.135, 22.502], [3.964, 8.828, 18.415], [9.869, 5.389, 22.988], [9.499, 8.036, 14.734], [2.515, 1.556, 17.258], [0.544, 5.201, 15.21], [8.15, 8.439, 12.35], [2.041, 3.82, 18.589], [9.794, 3.766, 19.04], [9.794, 9.308, 17.336], [6.14, 2.343, 14.899], [1.104, 2.71, 16.479], [6.662, 9.654, 12.248], [2.025, 6.346, 15.399], [1.409, 5.906, 12.675], [7.915, 2.116, 17.616], [5.382, 8.268, 12.001], [7.048, 7.97, 16.611], [5.028, 1.031, 15.592], [9.236, 1.123, 12.141], [10.027, 10.011, 15.622], [2.511, 7.893, 19.47], [7.442, 6.386, 15.744], [1.382, 9.735, 15.502], [0.168, 4.601, 13.391], [1.853, 2.07, 14.887]]}, "structure_after_r2SCAN": {"cell_angstrom": [10.5, 10.5, 30.0], "elements": "O O O O Si O Si O O O O O Si O O Si Si Si O Si Si O O O Si O Si O O Si O O O Si O O O O O Si Si O O Si O O O O O Si Si O O O O O O Si Si O Si O O O Si Si O O Si O O Si O O Hf Hf O O O O O O O O O Hf Hf O Hf O Hf Hf Hf Hf O O Hf O Hf O O O O O O O O Hf Hf O Hf Hf Hf O O O Hf O O O O O O Hf O Hf O O O O O O Hf Hf O O O Hf O O O O Hf Hf O O O O O O O Ga Te Te Te O Te O O O O Te O Te O Ga O", "tags": "10110000110111101011100100001110110111110001000101110100000011100101001011211212112221121211122221221211121222221122222121121111121221211112221211111111111111111111111", "positions_angstrom": [[4.53, 6.039, 10.742], [8.443, 6.073, 8.026], [9.055, 5.993, 12.831], [7.007, 2.889, 16.663], [9.724, 2.888, 8.507], [2.887, 0.908, 8.212], [4.263, 3.494, 7.179], [10.034, 6.24, 6.016], [0.173, 9.827, 10.325], [3.355, 0.625, 13.261], [4.219, 4.968, 6.513], [10.28, 6.625, 10.315], [3.192, 1.933, 9.436], [4.239, 6.182, 13.396], [9.653, 3.219, 14.065], [7.697, 0.242, 6.037], [2.744, 1.482, 12.049], [8.454, 5.959, 6.393], [1.815, 2.58, 9.978], [8.592, 2.366, 13.098], [1.747, 3.778, 11.066], [3.634, 6.554, 8.374], [2.22, 6.694, 6.21], [1.206, 1.005, 11.794], [1.938, 1.7, 7.125], [7.77, 4.581, 5.802], [6.352, 8.117, 6.296], [4.83, 7.526, 6.152], [7.966, 5.513, 10.406], [9.31, 7.698, 13.046], [6.516, 5.852, 12.502], [3.028, 2.708, 6.423], [8.9, 8.637, 8.969], [9.223, 5.732, 9.41], [8.655, 2.882, 7.32], [9.605, 1.792, 9.762], [3.08, 5.062, 15.348], [0.258, 3.826, 11.664], [2.225, 5.032, 10.147], [10.322, 0.859, 10.934], [7.491, 9.409, 8.68], [9.236, 10.458, 5.593], [0.541, 7.594, 8.111], [5.135, 6.591, 12.111], [6.641, 9.567, 5.564], [3.904, 3.24, 8.772], [10.012, 4.357, 9.142], [6.843, 9.767, 10.135], [6.643, 8.289, 7.879], [3.182, 6.302, 9.895], [7.852, 5.175, 11.95], [5.276, 3.815, 14.418], [7.672, 0.173, 7.671], [0.21, 8.092, 12.357], [0.144, 10.117, 7.878], [0.609, 8.67, 5.71], [5.844, 3.1, 7.008], [0.024, 8.908, 8.959], [0.727, 7.261, 6.51], [7.322, 1.73, 5.485], [0.961, 6.979, 11.416], [2.772, 3.145, 12.203], [2.261, 7.509, 10.566], [1.306, 0.767, 5.953], [0.179, 10.134, 6.248], [4.58, 5.208, 14.674], [0.671, 2.4, 7.926], [7.951, 3.608, 12.223], [3.73, 6.478, 6.777], [7.495, 7.1, 5.75], [3.762, 1.19, 10.753], [7.357, 3.101, 6.391], [9.302, 5.444, 20.447], [1.93, 6.765, 17.012], [6.474, 7.075, 23.629], [2.803, 0.52, 15.15], [3.798, 3.656, 18.434], [7.622, 1.826, 24.057], [3.987, 1.829, 20.386], [7.948, 3.577, 22.244], [7.095, 7.313, 19.246], [1.334, 5.509, 20.006], [2.372, 5.322, 24.054], [-0.026, 3.573, 22.051], [-0.065, 8.825, 24.009], [2.668, 5.39, 18.551], [5.675, 9.668, 16.018], [7.623, 8.824, 24.057], [5.164, 0.021, 19.746], [5.222, 3.578, 22.044], [2.487, 1.989, 18.751], [8.165, 5.526, 18.687], [5.297, 6.937, 19.936], [6.474, 3.576, 23.63], [2.378, 8.829, 24.053], [5.181, 8.827, 23.998], [3.814, 8.828, 22.524], [3.582, 9.241, 15.999], [9.065, 8.826, 22.535], [2.377, 1.826, 24.053], [3.21, 0.122, 18.659], [2.693, 3.576, 22.236], [7.409, 1.706, 13.973], [6.128, 1.983, 19.01], [6.426, 4.984, 19.599], [2.698, 7.076, 22.244], [7.225, 0.215, 16.832], [3.813, 1.828, 22.523], [6.477, 0.074, 23.63], [-0.067, 1.827, 24.012], [9.065, 1.827, 22.536], [1.227, 3.574, 23.634], [0.163, 7.287, 19.969], [7.924, 5.516, 16.68], [7.946, 7.079, 22.239], [5.177, 5.326, 24.001], [1.227, 7.076, 23.634], [5.224, 7.074, 22.042], [-0.024, 7.078, 22.05], [6.285, 9.113, 14.178], [2.697, 0.078, 22.237], [3.982, 5.32, 20.384], [5.429, 6.159, 15.712], [1.232, 0.075, 23.635], [9.822, 1.424, 16.294], [8.226, 8.856, 18.599], [5.201, 9.308, 18.024], [9.507, 7.023, 18.368], [9.309, 8.761, 20.329], [-0.071, 5.33, 24.002], [0.949, 2.022, 19.934], [7.619, 5.328, 24.053], [3.811, 5.325, 22.526], [0.136, 3.827, 19.816], [5.181, 1.828, 23.997], [4.335, 8.731, 20.371], [7.108, 10.186, 19.568], [5.133, 3.544, 19.918], [4.141, 6.858, 18.316], [7.95, 0.076, 22.244], [-0.024, 0.075, 22.054], [5.225, 0.075, 22.044], [3.202, 8.686, 17.982], [9.061, 5.329, 22.529], [9.414, 7.951, 14.634], [2.051, 1.664, 16.782], [0.442, 5.392, 14.992], [8.089, 8.394, 12.251], [1.335, 3.851, 18.137], [9.004, 3.651, 18.661], [9.684, 9.431, 17.225], [6.121, 2.358, 15.106], [0.578, 2.757, 15.852], [6.562, 9.557, 12.182], [1.875, 6.575, 15.125], [1.417, 5.913, 12.555], [7.762, 1.719, 17.895], [5.302, 8.185, 11.863], [7.137, 8.132, 16.594], [4.868, 1.024, 15.543], [9.206, 1.137, 12.177], [9.742, 10.002, 15.465], [1.744, 8.152, 19.248], [7.283, 6.685, 15.422], [1.096, 9.799, 15.297], [0.069, 4.717, 13.249], [1.47, 1.974, 14.423]]}, "run_times": ["melt and quench of 2 cells with the learned potential PET-MAD, 64 runs (167 atoms): 2,304 to 5,700 s each on 4 vCPUs (AMD EPYC, Intel Xeon).", "r²SCAN relaxation, 128 runs (167 atoms): 124 to 1,288 s each on 16 vCPUs (AMD EPYC, Intel Xeon).", "HSE06 single point, 3 runs (167 atoms): 437 to 602 s each on 16 vCPUs (AMD EPYC)."]}